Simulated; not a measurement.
{"formula": "CaLaRh2N2", "space_group": "P-4m2", "property": "Bader charges", "method": {"name": "r²SCAN, with Bader's analysis of the density", "program": "our DFT code", "known_error": "In our tests on over 100 crystals, our DFT code's and VASP's mean charges of an element differed by 0.01 e in the median, and by about 0.3 e at most, in perchlorates, where our DFT code's match a calculation with all the electrons."}, "notes": ["A Bader charge is not an oxidation state: in a salt it's usually smaller, and in an alloy it also counts how the atoms share the space.", "Our own script averages the atoms' charges, and gives any maximum of the density on a bond between two like atoms of a non-metal or metalloid to those atoms.", "Electrons between the atoms, as in an electride, count as an atom's unless the density has a maximum there."], "values": {"mean_charges_e": {"Ca": 1.46, "La": 1.72, "Rh": -0.22, "N": -1.37}, "mean_basin_volumes_Å3": {"Ca": 12.8, "La": 20.2, "Rh": 22.7, "N": 12.3}}, "structure": {"cell": {"a": 3.778, "c": 7.202}, "sites": [["Ca", "1a", 0, 0, 0], ["La", "1d", 0, 0, 0.5], ["Rh", "2f", 0.5, 0.5, 0.2413], ["N", "2g", 0, 0.5, 0.2411]], "relaxed_in": "r²SCAN", "starting_structure": "a calculated one from the Open Quantum Materials Database"}, "ground_state": {"method": "r²SCAN", "program": "our DFT code", "energy_above_hull_meV_per_atom": 0, "magnetic_order": "none"}, "run_times": {"this_property": ["Our DFT code, r²SCAN single point with Bader charges (6 atoms, 810 k-points): 15 s on 4 vCPUs (AMD EPYC)."]}}